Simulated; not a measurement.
{"material": "amorphous As₃₆S₃₃Se₃₁", "family": "infrared chalcogenide glasses", "design": {"base": "S", "second": "Se", "second_percent": 31, "third": "As", "third_percent": 36, "fourth": null, "fourth_percent": 0}, "nominal_atomic_percent": {"As": 36.0, "S": 33.0, "Se": 31.0}, "method": "One cell of this glass, which learned potentials quenched from the melt and DFT then relaxed. One cell's values scatter about the glass's. The melts were cooled under a load, which was chosen to bring six trial glasses near their measured densities. So fast a quench leaves more disorder than a real glass has, and the composition may really crystallise or unmix. VASP then calculated the cells in r²SCAN+rVV10 at one k-point, without spin. A cell counts as relaxed if no force is over 0.15 eV/Å. A learned potential proposes how the ions follow a strain or a field, and directions in which it slides are pinned. That can leave one cell's modulus a fifth too high. The moduli are Voigt's averages, an upper bound. Neighbours are counted within 0.4 Å of the sum of their covalent radii but not across four-membered rings, and their means are over the atoms. The mean bond length averages each kind of bond's median. The formation energy is from the elements' crystals and molecules, whose runs had their own cutoff and k-meshes, with no correction. The electrons' responses are plain r²SCAN's. The spectrum is of independent electrons on a finer mesh, with the empty bands raised by HSE06's shift. Tauc's line is fitted where α is 100,000 to 400,000 per cm. The index is at 1550 nm, from that spectrum alone. The index leaves out the defects' absorption, below the Tauc gap or under 0.25 eV in r²SCAN. A nearly gapless cell's index can be a fifth from the others'.", "check_against_measurements": {"summary": "Against measurements on chalcogenide films and glasses, this method's mean error, and its root-mean-square error in a change, were: density 3% low and 4% (32 cases, and 1 with no value); Young's modulus 14% low and 20% (32 cases); index 7% high and 11% (18 cases); dielectric constant κ 4% high and 24% (8 cases, and 2 with no value); Tauc gap 22% low and 29% (27 cases). Over amorphous materials of all sorts, they were 1% high and 2% for 50 bond lengths, and 1% high and 13% for 53 coordination numbers. Between like materials the Tauc gap did no better than predicting no change. There were too few cases to judge dielectric constant κ. No formation energy or thermal conductivity was compared.", "properties": {"density": {"bar": "met", "least_change_taken_as_resolved": "10%"}, "Young's modulus": {"bar": "missed, with an error in a change of 20%, against a bar of 13% and 44% for predicting no change", "least_change_taken_as_resolved": "22%"}, "refractive index": {"bar": "missed, with an error in a change of 11%, against a bar of 3.5% and 22% for predicting no change", "least_change_taken_as_resolved": "13%"}, "mean bond length": {"bar": "missed, with an error in a change of 2.7% among films, against a bar of 2% and 22% for predicting no change", "least_change_taken_as_resolved": "4%"}, "mean coordination number": {"bar": "missed, with an error in a change of 13% (15% among films), against a bar of 10% and 69% for predicting no change", "least_change_taken_as_resolved": "17%"}}, "failed": {"Tauc gap, between like materials": "an error in a change of 29%, against a bar of 9% and 24% for predicting no change"}}, "atoms_in_the_cell": {"As": 36, "S": 33, "Se": 31}, "density_g_per_cm3": 3.731, "youngs_modulus_gpa": 17.697, "mean_coordination": 2.38, "mean_bond_length_angstrom": 2.34, "formation_energy_ev_per_atom": -0.037, "static_dielectric_constant": 10.639, "refractive_index": 2.664, "tauc_gap_ev": 1.827, "bulk_modulus_gpa": 13.704, "shear_modulus_gpa": 6.887, "electronic_dielectric_constant": 7.04, "hse06_gap_between_levels_at_gamma_ev": 0.958, "failures": [], "structure_from_the_learned_potential": {"cubic_cell_side_angstrom": 14.018, "positions_angstrom": {"As": [[12.611, 10.786, 0.516], [7.252, 11.161, 2.716], [12.449, 0.102, 8.809], [1.783, 1.317, 6.14], [13.755, 10.165, 10.447], [13.298, 7.417, 4.767], [1.252, 11.919, 12.442], [11.48, 13.698, 1.983], [1.617, 5.387, 10.467], [5.607, 8.505, 0.797], [8.666, 6.723, 7.273], [13.288, 13.077, 4.926], [4.931, 13.501, 3.713], [4.522, 6.305, 12.263], [6.209, 9.427, 6.817], [1.805, 7.109, 1.806], [9.81, 0.832, 13.527], [8.275, 0.549, 10.643], [9.582, 13.196, 7.466], [3.599, 12.257, 6.496], [7.476, 1.364, 6.145], [6.815, 5.789, 2.666], [9.076, 4.407, 4.665], [4.022, 10.868, 9.428], [12.37, 4.756, 3.251], [12.728, 8.139, 7.796], [3.675, 12.134, 13.114], [9.924, 10.262, 12.113], [1.28, 10.508, 3.147], [4.946, 2.96, 3.327], [13.356, 5.499, 13.382], [6.935, 2.919, 8.963], [9.424, 9.642, 4.964], [1.569, 1.83, 9.819], [4.569, 1.495, 0.317], [8.766, 7.759, 10.242]], "S": [[11.771, 13.676, 10.965], [5.984, 4.938, 9.324], [6.755, 13.5, 5.142], [7.686, 9.114, 3.588], [4.831, 8.491, 12.682], [4.589, 6.62, 3.102], [9.503, 0.73, 1.746], [0.531, 8.528, 9.109], [10.746, 5.922, 2.158], [1.193, 6.371, 12.459], [11.181, 3.535, 4.706], [1.829, 2.889, 7.852], [5.053, 11.8, 11.428], [9.976, 4.328, 12.855], [1.604, 13.329, 7.075], [10.263, 4.344, 10.769], [13.242, 9.379, 5.948], [5.128, 11.261, 3.548], [0.684, 13.901, 3.289], [2.947, 10.258, 6.974], [3.1, 0.329, 13.054], [10.54, 1.143, 8.058], [8.428, 10.107, 6.936], [7.974, 2.45, 4.252], [8.975, 4.538, 7.083], [10.653, 11.783, 1.01], [4.772, 12.699, 8.375], [8.325, 8.693, 12.262], [5.949, 3.982, 1.617], [1.097, 9.673, 12.177], [13.465, 2.656, 10.316], [11.129, 13.326, 4.172], [1.283, 12.45, 1.93]], "Se": [[6.038, 0.053, 1.593], [5.999, 1.39, 10.565], [3.035, 2.188, 2.034], [6.002, 9.349, 9.202], [12.614, 2.907, 1.687], [10.419, 9.499, 9.852], [10.843, 6.448, 10.491], [13.459, 7.099, 1.194], [2.343, 9.437, 1.294], [4.182, 4.961, 4.486], [6.473, 7.049, 6.352], [13.42, 1.346, 5.729], [7.342, 6.851, 0.585], [11.745, 12.036, 7.844], [0.404, 3.579, 0.366], [1.627, 7.392, 4.201], [9.173, 4.434, 1.894], [7.98, 13.481, 12.781], [8.248, 12.527, 9.368], [6.834, 10.539, 0.429], [1.11, 12.19, 10.032], [13.021, 1.279, 11.954], [13.643, 6.155, 6.821], [8.452, 2.763, 13.001], [11.559, 8.948, 13.388], [3.479, 6.891, 10.184], [10.071, 7.346, 5.385], [6.721, 5.512, 11.329], [5.518, 2.462, 7.045], [12.93, 9.999, 2.823], [2.782, 3.388, 11.201]]}}, "structure_relaxed_by_dft": {"cubic_cell_side_angstrom": 14.028, "positions_angstrom": {"As": [[12.487, 10.77, 0.487], [7.141, 11.221, 2.66], [12.533, 0.06, 8.937], [1.759, 1.285, 6.141], [13.725, 10.17, 10.472], [13.187, 7.397, 4.721], [1.222, 11.943, 12.494], [11.447, 13.646, 2.18], [1.729, 5.361, 10.386], [5.5, 8.521, 0.757], [8.722, 6.913, 7.016], [13.293, 13.022, 5.041], [4.886, 13.555, 3.786], [4.571, 6.293, 12.182], [6.34, 9.655, 6.819], [1.728, 7.126, 1.729], [9.79, 0.712, 13.774], [8.336, 0.68, 10.834], [9.616, 13.322, 7.604], [3.686, 12.361, 6.624], [7.471, 1.3, 6.179], [6.636, 5.846, 2.723], [9.131, 4.323, 4.591], [4.055, 10.868, 9.513], [12.413, 4.6, 2.997], [12.657, 8.197, 7.798], [3.644, 12.182, 13.22], [9.688, 10.27, 12.179], [1.147, 10.492, 3.179], [4.935, 2.894, 3.404], [13.472, 5.562, 13.206], [6.996, 2.885, 8.952], [9.443, 9.706, 4.755], [1.698, 1.781, 9.825], [4.438, 1.537, 0.394], [8.675, 7.802, 10.152]], "S": [[11.888, 13.601, 11.108], [6.328, 5.056, 9.212], [6.769, 13.461, 5.153], [7.609, 9.181, 3.522], [4.717, 8.49, 12.645], [4.539, 6.561, 3.229], [9.442, 0.675, 1.948], [0.475, 8.563, 9.079], [10.737, 5.658, 1.763], [1.369, 6.378, 12.383], [11.222, 3.423, 4.529], [1.861, 2.853, 7.849], [5.087, 11.923, 11.581], [10.822, 3.579, 12.239], [1.624, 13.314, 7.111], [10.326, 4.366, 10.456], [13.157, 9.361, 5.881], [5.037, 11.311, 3.563], [0.581, 13.888, 3.349], [3.141, 10.305, 7.111], [2.987, 0.364, 13.152], [10.62, 1.198, 8.3], [8.641, 10.119, 6.842], [7.89, 2.448, 4.284], [8.88, 4.647, 6.821], [10.566, 11.846, 1.056], [4.665, 12.836, 8.618], [8.121, 8.643, 12.17], [5.907, 3.954, 1.667], [0.988, 9.673, 12.273], [13.628, 2.516, 10.532], [11.081, 13.174, 4.335], [1.215, 12.44, 1.995]], "Se": [[5.963, 0.087, 1.663], [6.107, 1.666, 10.787], [2.946, 2.229, 2.16], [6.166, 9.539, 9.202], [12.734, 2.782, 1.431], [10.331, 9.596, 9.934], [10.775, 6.566, 10.509], [13.443, 7.166, 1.014], [2.291, 9.469, 1.342], [4.435, 4.916, 4.704], [6.468, 7.267, 6.305], [13.394, 1.294, 5.822], [7.206, 6.826, 0.568], [11.724, 12.064, 7.903], [0.53, 3.69, 0.274], [1.507, 7.184, 4.125], [9.12, 4.252, 1.681], [7.813, 13.678, 12.966], [8.205, 12.722, 9.511], [6.71, 10.566, 0.386], [1.143, 12.142, 10.064], [13.357, 0.976, 12.086], [13.471, 6.157, 6.799], [8.957, 3.129, 13.403], [11.265, 8.954, 13.486], [3.579, 6.873, 10.071], [9.998, 7.342, 4.992], [6.857, 5.61, 11.276], [5.491, 2.33, 7.109], [12.814, 9.98, 2.784], [2.965, 3.397, 11.102]]}}, "run_times": ["melt and quench on a learned NEP in LAMMPS, and an anneal on PET-MAD-S 1.6, 6 runs (100 atoms): 1,094 to 1,402 s each on 4 vCPUs (AMD EPYC).", "r²SCAN+rVV10 relaxation in VASP, 6 runs (100 atoms): 242 to 6,767 s each on 16 vCPUs (AMD EPYC, Intel Xeon).", "r²SCAN response to a field in VASP, with no result, 2 runs: 72 to 117 s each on 16 vCPUs (AMD EPYC).", "r²SCAN+rVV10 elastic constants in VASP, 6 runs (100 atoms): 753 to 1,141 s each on 16 vCPUs (AMD EPYC).", "HSE06 levels in VASP, 4 runs (100 atoms): 212 to 544 s each on 16 vCPUs (AMD EPYC).", "r²SCAN optical spectrum in VASP, 4 runs (100 atoms): 546 to 760 s each on 16 vCPUs (AMD EPYC, Intel Xeon).", "r²SCAN response to a field in VASP, 2 runs (100 atoms): 2,652 to 2,687 s each on 16 vCPUs (AMD EPYC).", "r²SCAN+rVV10 force constants in VASP, 2 runs (100 atoms): 648 to 940 s each on 16 vCPUs (AMD EPYC)."]}